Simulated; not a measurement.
{"formula": "BaAu2InGe", "space_group": "P4/nmm", "property": "Bader charges", "method": {"name": "r²SCAN, with Bader's analysis of the density", "program": "our DFT code", "known_error": "In our tests on over 100 crystals, our DFT code's and VASP's mean charges of an element differed by 0.01 e in the median, and by about 0.3 e at most, in perchlorates, where our DFT code's match a calculation with all the electrons."}, "notes": ["Sites are numbered by element in the order of the structure's list, and are given only where an element's atoms differ by 0.05 e or more.", "A Bader charge is not an oxidation state: in a salt it's usually smaller, and in an alloy it also counts how the atoms share the space.", "Our own script averages the atoms' charges, and gives any maximum of the density on a bond between two like atoms of a non-metal or metalloid to those atoms.", "Electrons between the atoms, as in an electride, count as an atom's unless the density has a maximum there.", "The values leave out spin–orbit coupling."], "values": {"mean_charges_e": {"Ba": 1.32, "Au": -0.88, "In": 0.35, "Ge": 0.09}, "charges_of_unlike_sites_e": {"Au1": -0.66, "Au2": -1.1}, "mean_basin_volumes_Å3": {"Ba": 25.9, "Au": 26.7, "In": 22.7, "Ge": 19.4}}, "structure": {"origin_choice": 2, "cell": {"a": 4.678, "c": 11.082}, "sites": [["Ba", "2c", 0.25, 0.25, 0.2338], ["Au", "2a", 0.75, 0.25, 0], ["Au", "2c", 0.25, 0.25, 0.6457], ["In", "2b", 0.75, 0.25, 0.5], ["Ge", "2c", 0.25, 0.25, 0.8803]], "relaxed_in": "r²SCAN", "starting_structure": "a calculated one from the Open Quantum Materials Database"}, "ground_state": {"method": "r²SCAN", "program": "our DFT code", "energy_above_hull_meV_per_atom": 1, "magnetic_order": "none"}, "run_times": {"this_property": ["Our DFT code, r²SCAN single point with Bader charges (10 atoms, 384 k-points): 15 s on 4 vCPUs (AMD EPYC)."]}}